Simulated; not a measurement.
{"material": "amorphous Sb₂₇Ge₅Te₅₆S₁₂", "family": "infrared chalcogenide glasses", "design": {"base": "Te", "second": "S", "second_percent": 12, "third": "Ge", "third_percent": 5, "fourth": "Sb", "fourth_percent": 27}, "nominal_atomic_percent": {"Ge": 5.0, "S": 12.0, "Sb": 27.0, "Te": 56.0}, "method": "One cell of this glass, which learned potentials quenched from the melt and DFT then relaxed. One cell's values scatter about the glass's. The melts were cooled under a load, which was chosen to bring six trial glasses near their measured densities. So fast a quench leaves more disorder than a real glass has, and the composition may really crystallise or unmix. The cells were relaxed in r²SCAN+rVV10 at one k-point, without spin, first by VASP and then more tightly by our DFT code, which moved this cell's atoms by up to 0.82 Å. The density, the neighbours, the spectrum and HSE06's levels are our DFT code's, of the cells as it left them. The moduli, the formation energy and any dielectric constant are VASP's, of the cells as VASP had left them. A cell counts as relaxed if no force is over 0.15 eV/Å. A learned potential proposes how the ions follow a strain or a field, and directions in which it slides are pinned. That can leave one cell's modulus a fifth too high. The moduli are Voigt's averages, an upper bound. Neighbours are counted within 0.4 Å of the sum of their covalent radii but not across four-membered rings, and their means are over the atoms. The mean bond length averages each kind of bond's median. The formation energy is from the elements' crystals and molecules, whose runs had their own cutoff and k-meshes, with no correction. The electrons' responses are plain r²SCAN's. The spectrum is our DFT code's, of independent electrons on a 2×2×2 mesh, with the empty bands raised by HSE06's shift. Tauc's line is fitted where α is 100,000 to 400,000 per cm. The index is at 1550 nm, from that spectrum alone. The index leaves out the defects' absorption, below the Tauc gap or under 0.25 eV in r²SCAN. From that cut up to the foot of the range of Tauc's fit, or to 0.2 eV above the cut if that is higher, ε₂ is capped by a curve of Tauc's form, (1 − cut/E)², which is scaled to meet the spectrum there, so that ε₂ falls to zero with no step. That shape is a choice. The cut, and the share of ε₂ that the cap keeps, are the whole glass's. A nearly gapless cell's index can be a fifth from the others'. In plain r²SCAN this cell's gap is 0.26 eV at Γ, but 0.17 eV on the spectrum's mesh, so a gap at Γ overstates its band gap.", "check_against_measurements": {"summary": "Against measurements on chalcogenide films and glasses, this method's mean error, and its root-mean-square error in a change, were: density 3% low and 4% (32 cases, and 1 with no value); Young's modulus 14% low and 20% (32 cases); index 7% high and 11% (18 cases); dielectric constant κ 4% high and 24% (8 cases, and 2 with no value); Tauc gap 22% low and 29% (27 cases). Over amorphous materials of all sorts, they were 1% high and 2% for 50 bond lengths, and 1% high and 13% for 53 coordination numbers. Between like materials the Tauc gap did no better than predicting no change. There were too few cases to judge dielectric constant κ. No formation energy or thermal conductivity was compared. The check didn't have the cap on the spectrum, or our DFT code's relaxation, spectra and levels, so the errors with those are untested.", "properties": {"density": {"bar": "met", "least_change_taken_as_resolved": "10%"}, "Young's modulus": {"bar": "missed, with an error in a change of 20%, against a bar of 13% and 44% for predicting no change", "least_change_taken_as_resolved": "22%"}, "refractive index": {"bar": "missed, with an error in a change of 11%, against a bar of 3.5% and 22% for predicting no change", "least_change_taken_as_resolved": "13%"}, "mean bond length": {"bar": "missed, with an error in a change of 2.7% among films, against a bar of 2% and 22% for predicting no change", "least_change_taken_as_resolved": "4%"}, "mean coordination number": {"bar": "missed, with an error in a change of 13% (15% among films), against a bar of 10% and 69% for predicting no change", "least_change_taken_as_resolved": "17%"}}, "failed": {"Tauc gap, between like materials": "an error in a change of 29%, against a bar of 9% and 24% for predicting no change"}}, "atoms_in_the_cell": {"Ge": 5, "S": 12, "Sb": 28, "Te": 57}, "density_g_per_cm3": 5.462, "youngs_modulus_gpa": null, "mean_coordination": 2.451, "mean_bond_length_angstrom": 2.766, "formation_energy_ev_per_atom": -0.012, "refractive_index": 4.4, "tauc_gap_ev": 0.747, "bulk_modulus_gpa": null, "shear_modulus_gpa": null, "hse06_gap_between_levels_at_gamma_ev": 0.435, "failures": ["It gave no response to a field. As VASP had left it, its gap in r²SCAN is under 0.25 eV, which is too narrow for a finite field."], "structure_from_the_learned_potential": {"cubic_cell_side_angstrom": 15.004, "positions_angstrom": {"Ge": [[6.725, 13.714, 14.214], [11.181, 3.763, 1.958], [7.733, 1.497, 12.148], [3.048, 13.657, 6.256], [14.614, 12.423, 1.462]], "S": [[14.834, 10.787, 2.967], [0.842, 13.812, 6.573], [3.376, 12.797, 11.292], [14.514, 1.729, 4.381], [7.09, 5.958, 7.517], [6.682, 3.286, 11.388], [8.775, 11.143, 4.947], [14.367, 7.593, 1.995], [12.573, 13.325, 1.604], [2.732, 1.117, 11.221], [3.832, 13.89, 8.336], [10.83, 6.909, 12.825]], "Sb": [[12.204, 5.513, 11.432], [13.496, 0.747, 11.991], [6.621, 2.105, 5.222], [8.059, 6.163, 5.279], [12.46, 7.206, 14.829], [8.297, 4.991, 12.178], [5.686, 5.903, 2.51], [4.538, 4.712, 9.004], [9.189, 1.065, 7.781], [7.189, 12.705, 5.992], [5.758, 9.844, 1.546], [12.281, 2.237, 5.393], [8.553, 7.36, 8.947], [0.65, 8.7, 11.403], [2.897, 7.268, 5.5], [2.426, 3.047, 5.384], [1.344, 3.13, 11.293], [8.677, 13.025, 10.962], [14.454, 14.234, 4.577], [9.519, 10.141, 13.921], [12.85, 9.359, 3.268], [3.316, 11.545, 13.47], [3.216, 7.321, 14.346], [3.998, 1.666, 13.346], [3.657, 11.546, 9.119], [13.232, 0.683, 1.07], [14.557, 5.258, 2.706], [9.852, 10.289, 6.99]], "Te": [[12.461, 14.823, 7.307], [2.795, 9.4, 1.197], [3.416, 4.995, 11.62], [12.679, 13.31, 10.791], [8.049, 13.068, 1.705], [3.486, 7.349, 8.354], [11.476, 1.116, 13.883], [9.833, 10.134, 10.688], [0.8, 11.025, 8.811], [9.251, 13.207, 8.09], [1.412, 14.011, 2.496], [1.432, 2.846, 14.165], [5.679, 12.481, 3.139], [3.902, 0.505, 4.627], [3.959, 14.257, 14.894], [0.488, 13.082, 10.665], [2.837, 5.994, 2.189], [13.189, 4.04, 0.317], [14.464, 1.472, 8.29], [8.999, 4.837, 1.047], [9.919, 4.619, 9.864], [6.399, 1.554, 7.972], [2.595, 2.785, 8.268], [6.132, 7.208, 14.925], [6.902, 9.614, 7.857], [9.2, 3.556, 5.434], [13.059, 3.781, 7.803], [3.932, 11.273, 5.577], [0.048, 6.616, 13.245], [6.697, 10.736, 10.432], [3.452, 8.945, 11.855], [0.539, 5.726, 5.756], [13.729, 8.52, 5.89], [10.36, 7.574, 6.087], [5.866, 8.365, 4.035], [4.746, 4.644, 5.544], [7.983, 1.566, 14.742], [2.846, 3.166, 2.27], [12.648, 7.448, 9.359], [6.178, 11.041, 13.618], [8.594, 14.939, 4.913], [1.462, 9.816, 5.835], [12.642, 9.963, 10.59], [0.451, 14.82, 13.891], [10.055, 7.326, 1.723], [0.022, 11.996, 13.882], [6.146, 14.609, 11.449], [12.274, 10.028, 14.731], [12.076, 5.009, 4.094], [12.49, 11.106, 5.877], [9.918, 0.922, 10.793], [8.817, 10.327, 1.739], [5.456, 2.668, 1.168], [6.72, 7.048, 11.116], [9.798, 12.943, 13.797], [10.823, 1.292, 2.595], [0.691, 7.027, 9.072]]}}, "structure_relaxed_by_dft": {"cubic_cell_side_angstrom": 15.147, "positions_angstrom": {"Ge": [[6.437, 14.066, 14.262], [11.12, 3.686, 1.828], [7.825, 1.615, 12.288], [3.24, 13.878, 6.306], [14.771, 12.472, 1.687]], "S": [[15.018, 10.729, 3.047], [1.158, 14.502, 6.787], [3.361, 12.969, 11.262], [14.541, 1.559, 4.336], [7.001, 6.231, 7.418], [6.719, 3.458, 11.738], [9.192, 11.481, 5.107], [14.644, 7.438, 2.025], [12.82, 13.532, 2.129], [2.365, 1.204, 11.365], [4.111, 14.027, 8.36], [11.029, 7.033, 12.893]], "Sb": [[12.367, 5.789, 11.278], [13.716, 0.713, 12.161], [6.909, 2.104, 5.502], [8.205, 6.244, 5.287], [12.587, 6.931, 14.852], [8.275, 5.308, 12.276], [5.686, 5.934, 2.37], [4.635, 4.575, 9.108], [9.441, 1.086, 8.197], [7.368, 12.775, 6.14], [5.689, 9.977, 1.513], [12.331, 2.14, 5.358], [8.503, 7.463, 8.938], [0.526, 8.817, 11.21], [2.903, 7.226, 5.353], [2.722, 2.807, 5.434], [1.109, 3.315, 11.552], [8.77, 12.936, 11.101], [14.749, 14.265, 4.911], [9.956, 10.245, 14.342], [13.108, 9.174, 3.197], [3.337, 11.715, 13.413], [3.166, 7.54, 14.437], [3.864, 1.845, 13.297], [3.644, 11.677, 9.021], [13.557, 0.618, 1.407], [14.857, 5.202, 2.962], [10.086, 10.308, 7.072]], "Te": [[12.723, 14.957, 7.383], [2.785, 9.652, 1.113], [3.422, 4.97, 11.654], [12.808, 13.457, 10.981], [8.074, 13.23, 1.558], [3.453, 7.177, 8.259], [11.738, 0.865, 14.292], [9.71, 10.243, 10.96], [0.774, 11.3, 8.74], [9.389, 13.357, 8.299], [1.503, 14.012, 2.644], [1.4, 2.999, 14.368], [5.84, 12.483, 3.203], [4.252, 0.441, 4.601], [3.926, 14.587, 15.021], [0.511, 13.162, 10.853], [2.853, 5.844, 2.098], [12.583, 3.637, 14.77], [14.347, 1.692, 8.594], [8.911, 4.939, 1.21], [9.846, 4.912, 9.926], [6.662, 1.616, 8.291], [2.887, 2.544, 8.31], [6.011, 7.303, 14.912], [6.953, 9.95, 7.809], [9.342, 3.676, 5.651], [12.947, 3.897, 7.731], [3.931, 11.418, 5.766], [15.05, 6.642, 13.002], [6.637, 11.015, 10.375], [3.333, 9.113, 11.913], [0.504, 5.626, 5.661], [13.932, 8.542, 5.962], [10.519, 7.516, 6.277], [5.823, 8.355, 3.88], [4.848, 4.657, 5.413], [8.021, 1.375, 14.89], [2.983, 3.058, 2.262], [12.721, 7.998, 9.52], [6.207, 11.422, 13.609], [8.747, 15.096, 5.083], [1.447, 9.815, 5.864], [12.547, 10.287, 11.15], [0.449, 14.915, 14.186], [10.205, 7.371, 1.495], [14.964, 12.148, 14.232], [6.125, 14.941, 11.629], [12.724, 9.752, 15.134], [12.176, 4.937, 3.928], [12.641, 11.038, 5.885], [10.09, 1.107, 11.059], [8.862, 10.565, 1.81], [5.637, 2.569, 1.004], [6.547, 7.14, 11.025], [10.076, 13.033, 14.024], [10.856, 1.241, 2.573], [0.818, 7.006, 9.045]]}}, "structure_as_vasp_had_left_it": {"cubic_cell_side_angstrom": 15.155, "positions_angstrom": {"Ge": [[6.696, 13.884, 14.328], [11.229, 3.741, 1.856], [7.884, 1.578, 12.379], [3.198, 13.927, 6.373], [14.796, 12.517, 1.659]], "S": [[15.007, 10.707, 2.95], [1.084, 14.47, 6.81], [3.394, 12.955, 11.349], [14.586, 1.678, 4.356], [7.035, 6.203, 7.398], [6.76, 3.407, 11.783], [9.122, 11.501, 5.028], [14.56, 7.512, 1.997], [12.839, 13.539, 2.081], [2.518, 1.097, 11.326], [4.07, 14.081, 8.428], [11.069, 6.916, 12.942]], "Sb": [[12.389, 5.639, 11.365], [13.595, 0.678, 12.213], [6.846, 2.145, 5.54], [8.231, 6.292, 5.255], [12.702, 7.104, 14.892], [8.301, 5.289, 12.276], [5.656, 5.902, 2.401], [4.681, 4.643, 9.107], [9.461, 1.136, 8.198], [7.331, 12.842, 6.075], [5.615, 9.91, 1.501], [12.36, 2.222, 5.352], [8.497, 7.489, 8.919], [0.628, 8.778, 11.249], [2.806, 7.284, 5.364], [2.641, 2.886, 5.474], [1.216, 3.163, 11.484], [8.87, 12.961, 11.026], [14.726, 14.375, 4.864], [9.651, 10.097, 14.259], [13.025, 9.259, 3.184], [3.315, 11.643, 13.482], [3.199, 7.441, 14.369], [3.935, 1.663, 13.359], [3.66, 11.713, 9.099], [13.481, 0.645, 1.257], [14.691, 5.207, 2.817], [10.11, 10.451, 7.021]], "Te": [[12.763, 15.051, 7.472], [2.664, 9.514, 1.018], [3.432, 4.949, 11.633], [12.872, 13.359, 10.983], [8.034, 13.137, 1.725], [3.495, 7.239, 8.241], [11.649, 0.818, 14.244], [9.887, 10.215, 10.902], [0.79, 11.352, 8.784], [9.475, 13.407, 8.198], [1.536, 14.011, 2.687], [1.432, 2.898, 14.332], [5.78, 12.49, 3.347], [4.184, 0.501, 4.658], [4.011, 14.437, 15.032], [0.556, 13.204, 10.885], [2.816, 5.872, 2.032], [13.116, 4.063, 0.088], [14.438, 1.83, 8.521], [9.024, 4.875, 1.06], [9.894, 4.895, 9.925], [6.666, 1.623, 8.334], [2.914, 2.58, 8.306], [6.088, 7.389, 15.005], [7.007, 9.941, 7.815], [9.323, 3.694, 5.601], [12.941, 4.017, 7.779], [3.912, 11.456, 5.854], [0.028, 6.633, 13.069], [6.702, 11.007, 10.37], [3.418, 9.08, 11.874], [0.411, 5.752, 5.642], [13.909, 8.599, 5.935], [10.501, 7.602, 6.354], [5.752, 8.328, 3.908], [4.792, 4.721, 5.381], [7.999, 1.371, 14.996], [2.894, 3.083, 2.214], [12.806, 7.788, 9.532], [6.176, 11.278, 13.623], [8.663, 0.005, 5.001], [1.392, 9.892, 5.857], [12.686, 10.079, 11.176], [0.436, 14.918, 14.126], [10.245, 7.328, 1.452], [15.005, 12.143, 14.216], [6.258, 14.859, 11.668], [12.376, 10.018, 15.099], [12.109, 5.006, 4.019], [12.647, 11.153, 5.791], [10.131, 1.098, 11.047], [8.702, 10.429, 1.8], [5.537, 2.564, 1.009], [6.524, 7.089, 11.01], [9.764, 12.94, 13.998], [10.918, 1.284, 2.617], [0.82, 7.048, 9.008]]}}, "notes_on_the_results": {"why_null": "Values of youngs_modulus_gpa, bulk_modulus_gpa and shear_modulus_gpa that aren't known to be sound are left out."}, "run_times": ["melt and quench on a learned NEP in LAMMPS, and an anneal on PET-MAD-S 1.6, 6 runs (98 to 102 atoms): 839 to 1,278 s each on 4 vCPUs (AMD EPYC, Intel Xeon).", "r²SCAN+rVV10 relaxation in our DFT code, 6 runs (98 to 102 atoms): 69 to 288 s each on 8 vCPUs (AMD EPYC, Intel Xeon).", "r²SCAN optical spectrum and HSE06 levels in our DFT code, 6 runs (98 to 102 atoms): 106 to 455 s each on 16 vCPUs (AMD EPYC, Intel Xeon)."]}